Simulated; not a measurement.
{"formula": "Ca2LaCu4Si4", "space_group": "Immm", "property": "relaxed structure and formation energy", "method": {"name": "r²SCAN", "program": "dft", "known_error": "On alloys and other crystals with few anions or none in our tests, it missed measured formation enthalpies by 0.05 eV per atom and volumes by 1.5% on average. Its competing phases and elements may have used any of our builds. Put on one zero, their energies agreed within 0.13 meV per atom in nine of ten, but about one magnetic run in fifty ended in another state."}, "notes": ["A learned potential took the relaxation's first steps, and DFT finished it. No distortion of lower symmetry was looked for, except any that an order of spins or orbitals brings, so the crystal may be unstable against one.", "The hull is built from a list of measured and predicted phases of these elements, in the same method. Most of those were relaxed by a learned potential and then loosely by DFT, which in a few left the potential's cell as it was.", "In our tests the cohesive energies of 22 transition metals missed by 0.4 eV per atom on average, and a compound carries its elements' errors in proportion.", "The states at the Fermi level are averaged over about 0.1 eV.", "A label such as Cu1 counts that element's sites, in the structure's order.", "The formation energy is relative to fcc Ca, double hcp La, fcc Cu and diamond Si.", "Our list of phases has no other structure of this formula, so none was compared."], "values": {"formation_energy_eV_per_atom": -0.502, "energy_above_hull_meV_per_atom": 16, "cohesive_energy_eV_per_atom": 4.35, "band_gap_eV": 0.0, "states_at_fermi_level_per_eV_per_atom": 0.41, "unenhanced_sommerfeld_coefficient_mJ_per_K2_per_mol_of_atoms": 0.97, "density_g_per_cm3": 4.76, "volume_Å3_per_atom": 18.56, "magnetic_order": "none", "dimensions_of_bonding": 3, "is_polar": false, "nearest_neighbours_Å": {"Cu–Si": 2.32, "Ca–Cu": 3.1, "La–Cu": 3.14}, "neighbours": {"Ca": "8 Cu (2 at 3.10, 2 at 3.13 and 4 at 3.20 Å) and 6 Si (2 at 3.14 and 4 at 3.15 Å) [1 more Si at 3.53 Å]", "La": "4 Cu at 3.14 Å and 8 Si at 3.19 Å", "Cu1": "3 Si (1 at 2.32 and 2 at 2.35 Å), 2 La at 3.14 Å and 4 Ca at 3.20 Å", "Cu2": "4 Si (2 at 2.40 and 2 at 2.43 Å), 4 Cu at 2.95 Å and 4 Ca (2 at 3.10 and 2 at 3.13 Å)", "Si1": "5 Cu (1 at 2.32, 2 at 2.40 and 2 at 2.43 Å) and 4 Ca at 3.15 Å [1 more Ca at 3.53 Å]", "Si2": "2 Cu at 2.35 Å, 1 Si at 2.42 Å, 2 Ca at 3.14 Å and 4 La at 3.19 Å"}, "lowest_mixture_of_other_formulas": [{"formula": "LaCu2Si2", "space_group": "I4/mmm", "share_of_atoms": 0.455, "formation_energy_eV_per_atom": -0.615, "structure_is_from": "the Materials Project"}, {"formula": "CaCu2Si", "space_group": "P6_3/mmc", "share_of_atoms": 0.318, "formation_energy_eV_per_atom": -0.344, "structure_is_from": "Alexandria"}, {"formula": "Ca2CuSi3", "space_group": "Fmmm", "share_of_atoms": 0.136, "formation_energy_eV_per_atom": -0.568, "structure_is_by_analogy": true}, {"formula": "Ca5Si3", "space_group": "I4/mcm", "share_of_atoms": 0.091, "formation_energy_eV_per_atom": -0.564, "structure_is_from": "the Materials Project"}], "energy_above_that_mixture_meV_per_atom": 16}, "structure": {"cell": {"a": 4.136, "b": 4.214, "c": 23.427}, "sites": [["Ca", "4i", 0, 0, 0.1513], ["La", "2b", 0, 0.5, 0.5], ["Cu", "4i", 0, 0, 0.4009], ["Cu", "4j", 0.5, 0, 0.2498], ["Si", "4i", 0, 0, 0.3019], ["Si", "4j", 0.5, 0, 0.4483]], "relaxed_in": "r²SCAN", "before_relaxation": {"source": "a calculated one from the Open Quantum Materials Database", "space_group": "Immm", "cell": {"a": 4.156, "b": 4.196, "c": 23.609}, "sites": [["Ca", "4i", 0, 0, 0.1511], ["La", "2b", 0, 0.5, 0.5], ["Cu", "4i", 0, 0, 0.4014], ["Cu", "4j", 0.5, 0, 0.2499], ["Si", "4i", 0, 0, 0.3028], ["Si", "4j", 0.5, 0, 0.4488]]}}, "notes_on_the_results": {"notes": ["No lower state came from starting with parallel spins."]}, "run_times": {"relaxation_and_ground_state": ["The learned potential PET-MAD, first guess at the structure, which DFT may not use (11 atoms): 19 s on 4 vCPUs (AMD EPYC).", "r²SCAN single point, 5 runs (11 atoms): from 9 s (144 k-points, light settings) to 29 s (480 k-points) on 4 vCPUs (AMD EPYC), summing to 86 s.", "r²SCAN relaxation (11 atoms, 200 k-points, 5 steps): 10 s on 16 vCPUs (AMD EPYC).", "r²SCAN single point with band energies (11 atoms, 240 k-points, bands at 186 k-points): 13 s on 16 vCPUs (AMD EPYC).", "Together these used 13 vCPU-minutes."]}}